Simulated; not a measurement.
{"formula": "BiIrBr6", "space_group": "C2", "property": "electric field gradients and quadrupole couplings", "method": {"name": "r²SCAN+rVV10", "program": "dft", "known_error": "These runs use's own PAW data, which differ from the ground state's."}, "notes": ["Spin–orbit coupling is left out, which can move the gradients at and beside Bi and Ir. In our tests it moved some heavy elements' by next to nothing, and Bi's in Bi₂Se₃ by over half.", "The remaining notes are on the crystal's structure and ground state.", "Without spin–orbit coupling, the gap in r²SCAN+rVV10 of a compound of Pb, Bi or Po can be far wider than the real one, as it is in PbTe and Bi₂Te₃.", "With spin–orbit coupling a gap in r²SCAN+rVV10 is usually too narrow, so it needn't be nearer the real one than the gap without."], "caution": "Some of these results are doubtful; see the notes after them.", "structure": {"cell": {"a": 6.816, "b": 11.82, "c": 6.546, "beta": 109.99}, "sites": [["Bi", "2a", 0, 0, 0], ["Ir", "2a", 0, 0.3323, 0], ["Br", "4c", 0.2204, 0.3286, 0.7634], ["Br", "4c", 0.2301, 0.1874, 0.2487], ["Br", "4c", 0.2221, 0.4811, 0.2448]], "relaxed_in": "r²SCAN+rVV10", "starting_structure": "a calculated one from the Open Quantum Materials Database"}, "values": {"sites": {"Bi": {"Vzz_1e21_V_per_m2": 13.8, "asymmetry": 0.15, "Vzz_axis": "at 64° to its shortest bond (to Br)", "isotope": "209Bi", "quadrupole_coupling_size_MHz": 141, "highest_NQR_line_MHz": 23.4}, "Ir": {"Vzz_1e21_V_per_m2": -2.17, "asymmetry": 0.99, "isotope": "191Ir", "quadrupole_coupling_size_MHz": 42.8, "highest_NQR_line_MHz": 24.6}, "Br1": {"Vzz_1e21_V_per_m2": -35.5, "asymmetry": 0.77, "isotope": "79Br", "quadrupole_coupling_size_MHz": 265, "highest_NQR_line_MHz": 145}, "Br2": {"Vzz_1e21_V_per_m2": -34.2, "asymmetry": 0.87, "isotope": "79Br", "quadrupole_coupling_size_MHz": 255, "highest_NQR_line_MHz": 143}, "Br3": {"Vzz_1e21_V_per_m2": -34.5, "asymmetry": 0.82, "isotope": "79Br", "quadrupole_coupling_size_MHz": 257, "highest_NQR_line_MHz": 142}}}, "ground_state": {"method": "r²SCAN+rVV10", "program": "dft", "energy_above_hull_meV_per_atom": 34, "magnetic_order": "none"}, "notes_on_the_results": {"notes": ["The gradients are for atoms at rest. Vzz is the tensor's principal value of largest size. A coupling is the size of eQVzz/h, for the isotope's tabulated quadrupole moment Q (Stone, IAEA, INDC(NDS)-0833, 2021, and for Bi arXiv:2503.19488). A site's number counts its element's sites in the structure's order.", "By Löwdin's projections in the DFT code, Bi's p orbital along the axis of Vzz holds 0.64 electrons, and the two across it 0.69 each on average. These counts move charge from anions to cations, so they compare only between sites with like neighbours, and to about 0.03 electron. In our tests an imbalance of under 0.2 electron followed the gradient poorly.", "The gradient at Ir is less sure than the known error says.", "Where the asymmetry is near 1, Vzz's sign and axis say little."]}, "run_times": {"this_property": ["r²SCAN+rVV10 single point with electric field gradients (8 atoms, 180 k-points): 17 s on 4 vCPUs (Intel Xeon).", "r²SCAN+rVV10 single point (8 atoms, 180 k-points): 36 s on 4 vCPUs (Intel Xeon).", "Together these used 3.5 vCPU-minutes."]}}